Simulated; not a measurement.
{"material": "amorphous SiO₂/largely crystalline HfO₂ with an oxide layer of 75% Zr and 25% Mg", "family": "dipole layers between amorphous silica and largely crystalline hafnia", "design": {"dopant": "Mg", "codopant": "Zr", "share": 75}, "added_cations_1e14_per_cm2": {"Mg": 1.81, "Zr": 5.44}, "method": "Learned potentials made this structure. NEP89 quenched the two films, and PET-MAD relaxed them, and then, with every mass set to 25 u, melted the middle of the stack at 5000 K, held it at 3200 K for 4.5 ps, cooled it to 1400 K in 9 ps and then to 100 K, and relaxed it. r²SCAN at 500 eV (PAW, Γ point, dipole correction) then relaxed it for up to 12 steps, towards 0.12 eV/Å. Atoms tagged 0 stayed where the potentials put them, and those tagged 2 moved as one body. The undoped stacks' and crystalline oxides' values were calculated beforehand in the DFT code, with the same PAW files. A threshold shift is the vacuum step of a blank, which is the same stack with a layer of HfO₂, less this stack's.", "check_against_measurements": "This method missed its check: for six elements, differences between mean shifts were 0.32 V off, where 0.25 was allowed and predicting no change gives 0.44. That supports a large change's direction, and not its size. The other quantities are unchecked. No measured shift was compared for Zr.", "limits": "There is no silicon channel, gate metal or fixed charge, and the layer was put at the interface by hand. The potentials have no explicit long-range electrostatics. PET-MAD's energies favour large dipoles more than r²SCAN's do, so it probably exaggerates differences between layers. The slab's free faces can set its gap. The melt's height is fixed by an assumed volume for each oxide, which the added thickness mostly repeats.", "note": "This is one small glass. Its step scatters from glass to glass by 0.6 to 1.2 V, depending on the layer, so only the mean of many is a prediction. A state's shares are as the DFT code divides it among the atoms, and another division would give other shares.", "zero_of_the_shifts": "The blank only adds HfO₂ to HfO₂, which should shift nothing, yet its vacuum step lies 0.26 ± 0.05 V from that of the stack with no layer, for an unknown cause. So the zero of these shifts is unsure by about that much, and those from the blank were mostly more negative than the measured ones. This layer's mean shift is negative from the blank and positive from the stack with no layer, so the calculation doesn't show which way it moves a threshold.", "threshold_shift_of_all_cells_V": {"mean": -0.092, "standard_error": 0.061, "cells": 128, "mean_from_the_stack_with_no_layer": 0.173}, "r2SCAN": {"vacuum_step_hafnia_less_silica_eV": -1.145, "slab_gap_eV": 4.055, "highest_filled_state_shares": {"Si": 0.0, "O": 0.96, "Hf": 0.04, "Zr": 0.0, "Mg": 0.0}, "lowest_empty_state_shares": {"Si": 0.01, "O": 0.36, "Hf": 0.14, "Zr": 0.49, "Mg": 0.0}, "threshold_shift_V": -0.707, "largest_force_left_eV_per_angstrom": 0.763, "dopants": {"Mg": {"effective_coordination_number": 3.87, "oxygen_bond_angstrom": 2.021, "share_of_its_oxygens_on_Si": 0.89, "share_of_its_oxygens_on_Hf": 0.33}, "Zr": {"effective_coordination_number": 5.16, "oxygen_bond_angstrom": 2.088, "share_of_its_oxygens_on_Si": 0.22, "share_of_its_oxygens_on_Hf": 0.74}}, "Si_O_Si_bridges": 41, "oxygens_on_one_Si": 14, "O_O_bonds": 0}, "structure_from_the_learned_potentials": {"cell_angstrom": [10.5, 10.5, 29.0], "elements": "Si Si Si O O O O O Si O O O O O O O O O Si O Si O O O Si O O O O O Si O Si O O Si Si O Si Si Si O O O Si O O O Si O O Si O Si Si O O O O O O O O Si O O O Si Si O Si Si Hf O O Hf Hf O Hf O O O O O O Hf O Hf O Hf Hf O O Hf Hf O O O O Hf O O Hf O O O O Hf Hf Hf O Hf O O O O O Hf O O O O O Hf O Hf Hf O Hf O O O Hf O Hf O O O O O Hf O O O O O O Zr O Zr O Mg Zr O Mg O Zr O O O Zr O O O O Zr", "tags": "1010001100100101101101001010101101011000111101100110110100011001010110001221222122211212222212121222111211211122111121211121212211112222212111211111111111111111111111", "positions_angstrom": [[2.885, 7.253, 13.415], [5.356, 6.507, 5.998], [5.645, 1.392, 9.264], [4.18, 5.397, 5.837], [1.628, 4.806, 5.765], [1.114, 8.47, 7.932], [4.763, 1.903, 10.527], [1.76, 6.23, 12.91], [8.049, 5.33, 6.21], [6.78, 2.412, 8.663], [2.086, 2.031, 10.089], [6.089, 2.103, 6.146], [2.906, 4.525, 8.061], [6.009, 3.848, 13.4], [0.042, 10.028, 6.133], [3.672, 3.26, 14.57], [6.362, 6.718, 16.184], [6.75, 5.894, 5.404], [3.105, 5.546, 9.353], [5.579, 9.767, 12.203], [1.043, 8.726, 6.34], [5.406, 8.055, 10.026], [2.514, 9.02, 5.78], [9.442, 9.755, 8.466], [0.534, 1.795, 9.661], [4.476, 9.098, 7.684], [2.984, 8.27, 12.147], [7.927, 3.803, 6.718], [3.075, 10.246, 10.544], [8.487, 1.21, 6.915], [9.297, 4.145, 10.848], [0.899, 8.742, 10.439], [0.017, 8.71, 9.09], [5.906, 3.815, 16.066], [3.513, 2.834, 6.124], [3.304, 1.323, 10.908], [10.368, 0.483, 12.267], [0.571, 7.324, 5.679], [4.574, 1.642, 6.497], [4.758, 7.742, 8.518], [7.361, 4.522, 12.879], [10.134, 5.297, 11.744], [6.36, 10.496, 9.713], [9.122, 10.15, 12.872], [0.358, 5.767, 6.118], [10.262, 3.155, 10.056], [2.428, 7.709, 14.907], [5.62, 6.753, 7.58], [9.351, 6.058, 8.644], [8.194, 3.537, 11.858], [8.66, 5.029, 9.67], [4.083, 9.208, 6.103], [4.268, 5.322, 10.411], [5.261, 3.206, 14.713], [9.804, 0.37, 7.337], [9.632, 7.395, 9.481], [4.896, 7.964, 5.379], [0.142, 5.61, 7.739], [4.504, 1.344, 8.102], [7.651, 8.498, 11.181], [1.69, 5.596, 10.207], [0.369, 1.413, 8.042], [4.37, 0.25, 5.679], [1.311, 5.235, 11.73], [9.456, 5.36, 5.383], [3.283, 1.355, 12.558], [3.315, 7.041, 8.684], [2.046, 9.329, 11.393], [6.256, 9.305, 10.844], [8.207, 6.273, 7.53], [3.06, 4.377, 6.438], [7.349, 2.369, 7.126], [8.309, 2.638, 19.201], [9.899, 5.206, 23.565], [6.402, 8.013, 23.62], [8.052, 10.021, 19.592], [1.153, 9.164, 23.189], [9.901, 10.456, 23.566], [8.15, 3.914, 23.194], [6.54, 1.379, 20.056], [1.151, 7.694, 21.799], [1.149, 5.17, 21.607], [2.9, 5.206, 23.561], [1.136, 2.065, 15.377], [10.265, 5.936, 16.28], [2.901, 1.331, 22.091], [6.486, 9.471, 15.575], [8.153, 9.163, 23.194], [6.398, 2.764, 23.621], [6.4, 1.327, 22.096], [1.15, 3.914, 23.189], [8.148, 2.443, 21.807], [4.75, 1.111, 17.707], [2.902, 6.58, 22.091], [5.959, 5.162, 17.586], [4.659, 10.42, 21.608], [6.469, 8.884, 19.613], [2.902, 8.017, 23.616], [4.656, 5.171, 21.609], [4.651, 3.914, 23.191], [4.175, 4.079, 18.405], [10.16, 6.721, 19.918], [1.01, 8.323, 19.6], [8.152, 7.693, 21.805], [0.177, 1.885, 12.929], [2.705, 9.461, 19.122], [8.15, 5.167, 21.611], [4.722, 7.819, 15.672], [0.589, 7.782, 15.853], [10.46, 1.142, 16.527], [4.653, 7.695, 21.803], [9.899, 1.328, 22.094], [1.039, 9.733, 16.426], [7.053, 5.868, 11.976], [4.459, 6.911, 13.639], [5.13, 6.5, 18.973], [8.15, 10.418, 21.611], [2.007, 2.516, 13.646], [6.4, 5.204, 23.568], [9.823, 9.255, 19.22], [8.101, 5.464, 17.595], [9.99, 7.747, 14.011], [1.149, 10.42, 21.607], [0.977, 2.577, 19.347], [9.904, 8.016, 23.617], [4.564, 8.345, 19.492], [4.654, 9.164, 23.192], [1.149, 2.443, 21.8], [10.078, 5.479, 18.382], [8.315, 5.124, 14.047], [9.714, 3.969, 19.707], [9.79, 1.366, 20.012], [6.402, 6.578, 22.095], [4.651, 2.445, 21.802], [9.9, 6.579, 22.093], [6.401, 10.454, 23.57], [2.902, 10.457, 23.56], [3.924, 6.169, 16.646], [2.899, 2.766, 23.615], [1.408, 4.419, 18.469], [4.817, 2.393, 19.302], [2.835, 7.0, 19.983], [9.901, 2.766, 23.618], [6.574, 3.611, 18.861], [2.913, 2.053, 19.985], [1.512, 1.255, 17.941], [10.331, 0.67, 10.618], [3.002, 10.324, 17.188], [3.884, 9.918, 15.358], [8.33, 6.383, 15.65], [7.783, 0.782, 18.045], [4.675, 0.212, 13.626], [8.452, 9.383, 14.629], [1.854, 3.843, 12.234], [5.2, 6.489, 11.595], [7.474, 7.721, 13.914], [8.594, 7.247, 12.37], [5.715, 1.601, 14.726], [8.585, 0.692, 15.604], [9.066, 8.307, 16.261], [6.513, 0.711, 16.404], [1.262, 7.196, 17.871], [9.712, 2.598, 17.668], [4.392, 8.706, 17.5], [1.217, 10.072, 12.561], [3.014, 5.732, 18.347]]}, "structure_after_r2SCAN": {"cell_angstrom": [10.5, 10.5, 29.0], "elements": "Si Si Si O O O O O Si O O O O O O O O O Si O Si O O O Si O O O O O Si O Si O O Si Si O Si Si Si O O O Si O O O Si O O Si O Si Si O O O O O O O O Si O O O Si Si O Si Si Hf O O Hf Hf O Hf O O O O O O Hf O Hf O Hf Hf O O Hf Hf O O O O Hf O O Hf O O O O Hf Hf Hf O Hf O O O O O Hf O O O O O Hf O Hf Hf O Hf O O O Hf O Hf O O O O O Hf O O O O O O Zr O Zr O Mg Zr O Mg O Zr O O O Zr O O O O Zr", "tags": "1010001100100101101101001010101101011000111101100110110100011001010110001221222122211212222212121222111211211122111121211121212211112222212111211111111111111111111111", "positions_angstrom": [[2.615, 7.618, 13.165], [5.356, 6.507, 5.998], [5.633, 1.429, 9.259], [4.18, 5.397, 5.837], [1.628, 4.806, 5.765], [1.114, 8.47, 7.932], [4.738, 2.029, 10.464], [1.55, 6.848, 12.249], [8.049, 5.33, 6.21], [6.78, 2.412, 8.663], [1.986, 2.386, 10.061], [6.089, 2.103, 6.146], [2.906, 4.525, 8.061], [5.632, 3.842, 13.119], [0.042, 10.028, 6.133], [3.342, 3.181, 14.564], [5.975, 6.856, 15.923], [6.75, 5.894, 5.404], [3.03, 5.544, 9.327], [5.812, 9.787, 12.25], [1.043, 8.726, 6.34], [5.375, 8.087, 10.042], [2.514, 9.02, 5.78], [9.442, 9.755, 8.466], [0.478, 1.978, 9.553], [4.476, 9.098, 7.684], [2.847, 9.053, 12.39], [7.927, 3.803, 6.718], [2.825, 10.549, 10.372], [8.487, 1.21, 6.915], [9.2, 4.081, 10.817], [0.798, 8.938, 10.488], [0.017, 8.71, 9.09], [5.597, 3.983, 15.759], [3.513, 2.834, 6.124], [3.218, 1.586, 10.768], [10.049, 0.995, 12.049], [0.571, 7.324, 5.679], [4.574, 1.642, 6.497], [4.758, 7.742, 8.518], [7.068, 4.428, 12.651], [10.06, 5.204, 11.743], [6.313, 10.527, 9.703], [8.781, 10.754, 12.638], [0.358, 5.767, 6.118], [10.083, 3.296, 9.734], [2.072, 7.774, 14.685], [5.62, 6.753, 7.58], [9.351, 6.058, 8.644], [7.956, 3.459, 11.652], [8.592, 5.178, 9.76], [4.083, 9.208, 6.103], [4.129, 5.307, 10.432], [4.945, 3.234, 14.498], [9.804, 0.37, 7.337], [9.691, 7.376, 9.51], [4.896, 7.964, 5.379], [0.142, 5.61, 7.739], [4.504, 1.344, 8.102], [7.739, 8.572, 11.033], [1.545, 5.476, 10.037], [0.369, 1.413, 8.042], [4.37, 0.25, 5.679], [1.227, 5.377, 11.612], [9.456, 5.36, 5.383], [3.202, 1.544, 12.401], [3.315, 7.041, 8.684], [1.798, 9.804, 11.398], [6.302, 9.315, 10.794], [8.207, 6.273, 7.53], [3.06, 4.377, 6.438], [7.349, 2.369, 7.126], [7.868, 2.743, 18.756], [9.467, 5.296, 23.124], [5.97, 8.103, 23.179], [7.67, 10.12, 19.176], [0.72, 9.254, 22.748], [9.469, 10.546, 23.125], [7.717, 4.004, 22.753], [6.131, 1.474, 19.623], [0.719, 7.785, 21.358], [0.717, 5.26, 21.166], [2.467, 5.297, 23.119], [0.53, 1.915, 14.873], [9.831, 6.073, 15.86], [2.469, 1.421, 21.649], [5.962, 9.412, 14.987], [7.72, 9.254, 22.752], [5.965, 2.854, 23.18], [5.968, 1.418, 21.655], [0.718, 4.005, 22.748], [7.716, 2.533, 21.366], [4.317, 1.224, 17.361], [2.469, 6.671, 21.65], [5.557, 5.283, 17.301], [4.227, 10.51, 21.167], [6.073, 9.013, 19.223], [2.469, 8.107, 23.175], [4.224, 5.261, 21.168], [4.219, 4.004, 22.75], [3.768, 4.188, 18.047], [9.727, 6.815, 19.496], [0.591, 8.399, 19.156], [7.719, 7.784, 21.364], [-0.074, 2.539, 12.332], [2.291, 9.549, 18.744], [7.718, 5.257, 21.169], [4.35, 7.93, 15.415], [0.128, 7.925, 15.44], [9.904, 1.085, 16.141], [4.221, 7.785, 21.361], [9.466, 1.418, 21.652], [0.587, 9.782, 16.122], [6.863, 5.771, 11.744], [4.138, 7.086, 13.351], [4.735, 6.635, 18.653], [7.718, 10.508, 21.17], [1.757, 2.556, 13.46], [5.968, 5.295, 23.127], [9.417, 9.337, 18.718], [7.707, 5.549, 17.284], [9.742, 8.0, 13.364], [0.717, 10.51, 21.166], [0.529, 2.664, 18.889], [9.472, 8.106, 23.176], [4.16, 8.469, 19.144], [4.222, 9.254, 22.75], [0.716, 2.533, 21.358], [9.669, 5.569, 17.961], [7.993, 4.933, 13.88], [9.314, 4.035, 19.265], [9.326, 1.436, 19.564], [5.97, 6.668, 21.653], [4.219, 2.535, 21.36], [9.468, 6.669, 21.651], [5.969, 10.544, 23.128], [2.47, 10.547, 23.118], [3.566, 6.26, 16.332], [2.466, 2.857, 23.174], [0.988, 4.478, 18.003], [4.397, 2.507, 18.929], [2.401, 7.096, 19.562], [9.469, 2.856, 23.177], [6.144, 3.745, 18.563], [2.468, 2.137, 19.55], [1.055, 1.369, 17.476], [10.186, 0.861, 10.417], [2.559, 10.478, 16.866], [3.453, 10.121, 15.082], [7.868, 6.41, 15.288], [7.357, 0.847, 17.628], [4.418, 0.159, 13.382], [7.864, 9.458, 13.908], [1.966, 4.278, 12.501], [5.056, 6.437, 11.619], [7.271, 7.5, 13.528], [8.562, 7.071, 12.017], [5.446, 1.648, 14.505], [8.054, 0.522, 15.257], [8.623, 8.382, 15.59], [6.02, 0.551, 16.094], [0.834, 7.279, 17.446], [9.255, 2.649, 17.217], [4.099, 8.914, 17.165], [0.938, 10.681, 12.476], [2.581, 5.808, 17.952]]}, "run_times": ["melt and quench of 2 cells with the learned potential PET-MAD, 64 runs (166 atoms): 2,265 to 5,915 s each on 4 vCPUs (AMD EPYC, Intel Xeon).", "r²SCAN relaxation, 128 runs (166 atoms): 116 to 1,186 s each on 16 vCPUs (AMD EPYC, Intel Xeon).", "HSE06 single point, 4 runs (166 atoms): 663 to 795 s each on 16 vCPUs (AMD EPYC, Intel Xeon)."]}